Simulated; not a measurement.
{"fragment": "cyclo[CCCHCHCH]", "formula": "C5H3", "face": "θ-CuAl₂(101)", "about": "Part of a network of reactions for the thermal atomic layer deposition of CuAl2 on itself. The slab was cut from the crystal at rev-vdW-DF2's lattice (a = 6.044, c = 4.870 Å), and is 6.3 Å thick, with its lowest 42% of atoms held and Al and Cu outermost. In rev-vdW-DF2 its surface energy is 20% above that of the lowest face that was tried, (001), at chemical potentials midway between those of the film's equilibria with its two neighbouring solids. In rev-vdW-DF2's tests of this slab with Cl, CO and an adatom, a finer k-mesh than the energies' moved an energy of adsorption by up to 0.03 eV (2.5%), a wider cell (where the site was the same) by 0.01 eV (1.1%), and more held layers by 0.11 eV (10.4%), where the percentages are of those energies' mean size. By rev-vdW-DF2's static energies this ending would take up more Al even at the film's Al-poor limit, so a lone fragment here binds to a face that would probably be partly covered. The film is taken to be this form of the crystal, though it may grow in another, or be amorphous.", "method": "Plane-wave PAW DFT. rev-vdW-DF2 made the structures and vibrations, from starts that learned potentials proposed, and r²SCAN+rVV10, optB88-vdW and RPBE are single points on those structures. optB88-vdW is close kin to rev-vdW-DF2, so their agreement shows little, and RPBE has no dispersion, so it binds large fragments too weakly. A star marks what is adsorbed. Each fragment is alone in its cell on a clean face, where a film that grows is crowded and rough. Energies are electronic, with no zero-point energy unless they say so. The slab is Al48Cu24, with its lowest 30 atoms held, in a cell of 1.41 nm² by 22.5 Å, with a dipole correction. Its k-mesh is 2×2 shifted for structures and 3×3 shifted for energies, which are extrapolated from a Gaussian smearing of 0.2 eV. Each energy had a search for lower electronic states. rev-vdW-DF2's also tested for a magnet, and the other methods have spin only where it found one. Free molecules and solids were relaxed in rev-vdW-DF2 too, in cells and meshes of their own, and each method has one cutoff for them and the slab. Atoms count as bonded within 1.22 times the sum of their covalent radii plus 0.1 Å, and hollows of different stacking aren't told apart. Wavenumbers are with the slab held still, so by the reduced mass the stretch of a bond to one of its atoms is too low, by up to about half where that atom is much the lighter.", "search": "The learned potential PET-MAD relaxed 112 starts, which were made by docking it at random sites. It then tried 96 changes to the lowest. Another learned potential relaxed 144 more starts. DFT relaxed 2 of the proposed structures.", "known_errors": ["Against 9 binding energies of H, O and small molecules on Ru, Rh and Ir, derived from measurements, the mean absolute error was 0.33 eV (29% of the mean size) in rev-vdW-DF2, 0.49 (43%) in r²SCAN+rVV10, 0.33 (29%) in optB88-vdW and 0.29 (25%) in RPBE. In rev-vdW-DF2, all of them were too strong. RPBE's error is mostly that of NH₃ and two alkanes, which it binds too weakly or not at all. In rev-vdW-DF2, 7 differences between them of over 0.2 eV (0.61 on average) were 25% off, and 100% had the right sign. So rev-vdW-DF2 missed our pass mark (0.2 eV and 25%, with differences under 50% off and 85% right in sign). Trends between faces are barely tested. No measured case had a halogen, a precursor or a large ligand, or was on Mo or a compound.", "A random 75 early fragments were searched again, about three times as hard and from another seed. In rev-vdW-DF2 that found a state over 0.1 eV lower (3% of a mean formation energy) in 6 of them, by at most 0.8 eV. The larger ones among them had had about 50 to 65 starts on PET-MAD, where later ones have 112."], "formation_energy_eV": {"reaction": "5 CH4(g) → cyclo[CCCHCHCH]* + 8.5 H2(g)", "rev-vdW-DF2": 6.24, "r²SCAN+rVV10": 6.92, "optB88-vdW": 6.16, "RPBE": 7.57, "range": "1.41 eV, 21% of their mean size (0.76 eV without RPBE)", "signs": "agree"}, "in_rev-vdW-DF2": {"bonded": "C to 1 Al and 1 Cu (×2); C to 1 Al", "bonds_to_the_slab_Å": {"C1–Al(s)": [1.98], "C1–Cu(s)": [2.13], "C2–Al(s)": [2.02], "C2–Cu(s)": [2.13], "C7–Al(s)": [2.19]}, "own_bonds_Å": {"C1–C2": 1.45, "C2–C3": 1.45, "C3–H4": 1.09, "C3–C5": 1.38, "C5–H6": 1.09, "C1–C7": 1.49, "C5–C7": 1.45, "C7–H8": 1.1}, "bader_charge_e": -1.99, "bader_charges_e": {"C1": -0.78, "C2": -0.76, "C3": -0.04, "H4": 0.03, "C5": -0.05, "H6": 0.04, "C7": -0.46, "H8": 0.04}, "work_function_eV": {"clean": 4.6, "with_it": 4.5}, "d_band_centre_of_the_bonded_atoms_when_clean_eV": -3.3, "largest_move_of_a_slab_atom_Å": 0.36, "wavenumbers_cm-1": "107 153 227 265 274 335 594 611 732 764 823 831 884 989 1035 1065 1096 1174 1239 1346 1414 3025 3098 3117", "poses_and_their_eV_above_it_on_the_structures_mesh": [["C to 1 Al and 1 Cu (×2); C to 1 Al", 0.0], ["C to 1 Al and 1 Cu (×2); C to 1 Al", 0.28]], "structure_Å": "C1 0.00 0.00 0.91; C2 -1.36 0.29 1.30; C3 -1.66 -0.55 2.44; H4 -2.61 -0.56 2.97; C5 -0.58 -1.35 2.73; H6 -0.53 -2.09 3.54; C7 0.48 -1.10 1.78; H8 1.54 -1.21 2.05; Al(s) 0.90 0.99 -0.55; Cu(s) -1.35 -0.80 -0.54; Al(s) -2.45 1.50 0.10; Al(s) 0.40 -2.49 0.08"}, "run_times": ["a search for a fragment's poses with the learned potential PET-MAD (80 atoms): 607 s on 16 vCPUs (AMD EPYC).", "relaxations with a learned potential, and not DFT (80 atoms): 27 s on one shared H100.", "rev-vdW-DF2 relaxation of a slab, 3 runs (72 to 80 atoms): 52 to 92 s each on 16 vCPUs (AMD EPYC, Intel Xeon).", "rev-vdW-DF2 single point on a slab, with a search for lower electronic states, 3 runs (72 to 80 atoms): 18 to 336 s each on 16 vCPUs (AMD EPYC, Intel Xeon).", "r²SCAN+rVV10 single point on a slab, with a search for lower electronic states, 2 runs (72 to 80 atoms): 152 to 177 s each on 16 vCPUs (Intel Xeon).", "optB88-vdW single point on a slab, with a search for lower electronic states, 2 runs (72 to 80 atoms): 28 to 52 s each on 16 vCPUs (AMD EPYC).", "RPBE single point on a slab, with a search for lower electronic states, 2 runs (72 to 80 atoms): 21 to 45 s each on 16 vCPUs (AMD EPYC, Intel Xeon).", "rev-vdW-DF2 force constants of an adsorbate by finite differences in the DFT code, 2 runs (80 atoms): 369 to 412 s each on 16 vCPUs (AMD EPYC, Intel Xeon)."]}